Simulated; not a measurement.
{"formula": "Ag3P2O7", "space_group": "Imma", "property": "electronic permittivity and Born charges", "method": {"name": "HSE06 perturbation theory, with the ions held, on the structure from r²SCAN, in its magnetic order and averaged over that order's domains", "program": "dft", "known_error": "In our tests of HSE06 on 15 magnetic insulators, beside four in which it gave no value or didn't finish, the electronic permittivity was typically 6% from the measured one, and no crystal's mean error was much over 10%, except in two compounds of Eu, whose values were 20 and 51% too high, but no tested crystal had a moment on a 4d or 5d metal."}, "notes": ["The indices and the reflectance, at normal incidence, hold well below the gap and above the vibrations, and the polarisability is by Clausius and Mossotti's relation. A single permittivity is a mean over directions, and the single index and the reflectance follow from the mean electronic permittivity. The principal indices are listed lowest first, and the birefringence is their spread.", "Tensors have x along a and y in the plane of a and b, and a Born tensor is that of the atom at its site's listed position, with a row for each direction of the field. An element's sites are numbered in the structure's order.", "The structure's stability wasn't tested in HSE06.", "The remaining notes are on the crystal's structure and ground state.", "r²SCAN can choose the wrong magnetic order, or give one to a crystal that really has none."], "caution": "Some of these results are doubtful; see the notes after them.", "values": {"electronic_permittivity": 4.3, "refractive_index": 2.07, "principal_refractive_indices": [1.986, 2.049, 2.185], "birefringence": 0.198, "reflectance_below_the_gap": 0.122, "electronic_polarisability_Å3_per_formula_unit": 21.3, "electronic_permittivity_tensor": [[3.95, 0, 0], [0, 4.77, 0], [0, 0, 4.2]], "born_charges_e": [{"site": "Ag1", "mean": 1.92, "tensor": [[1.87, 0, -1.05], [0, 1.83, 0], [-1.09, 0, 2.04]]}, {"site": "Ag2", "mean": 1.36, "tensor": [[1.4, 0, 0], [0, 1.63, -0.21], [0, -0.14, 1.05]]}, {"site": "P", "mean": 3.78, "tensor": [[4.82, 0, 0], [0, 2.9, -0.72], [0, -0.02, 3.6]]}, {"site": "O1", "mean": -1.67, "tensor": [[-1.18, 0, 0], [0, -2.56, 0], [0, 0, -1.27]]}, {"site": "O2", "mean": -1.84, "tensor": [[-1.7, 0, 0], [0, -1.75, 1.13], [0, 0.84, -2.07]]}, {"site": "O3", "mean": -1.71, "tensor": [[-2.43, -0.02, 0.85], [-0.51, -1.21, 0.41], [0.88, 0.38, -1.49]]}]}, "structure": {"cell": {"a": 8.686, "b": 14.099, "c": 5.568}, "sites": [["Ag", "4c", 0.25, 0.25, 0.25], ["Ag", "8f", 0.2075, 0, 0], ["P", "8h", 0, 0.1461, 0.6132], ["O", "4e", 0, 0.25, 0.7358], ["O", "8h", 0, 0.0754, 0.8156], ["O", "16j", 0.1473, 0.139, 0.4618]], "relaxed_in": "r²SCAN", "starting_structure": "a calculated one from the Open Quantum Materials Database"}, "ground_state": {"method": "r²SCAN", "program": "dft", "energy_above_hull_meV_per_atom": 0, "magnetic_order": "antiferromagnetic"}, "notes_on_the_results": {"notes": ["Where the gap without exact exchange is narrow or closed, as it is here, HSE06's electronic permittivity can be far off.", "The remaining notes are on the crystal's structure and ground state.", "The crystal's relaxation began in space group C2/c with 24 atoms in the primitive cell, and ended within 0.03 Å of the higher symmetry of space group Imma.", "Without a U, the gap in r²SCAN of a compound with moments on an open d shell can be several times too narrow."]}, "run_times": {"this_property": ["HSE06 single point (24 atoms, 24 k-points, spin-polarised): 44 s on 16 vCPUs (AMD EPYC).", "HSE06 DFPT permittivity and Born charges with their ground state (24 atoms, 24 k-points, further k-points of its own for the field's response, spin-polarised): 38 min on 32 vCPUs (Intel Xeon).", "Together these used 20 vCPU-hours."]}}